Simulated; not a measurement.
{"formula": "CrNi6Zn", "space_group": "P4/mmm", "property": "magnetic ground state among collinear orders", "method": {"name": "r²SCAN", "program": "dft", "known_error": "On metals of V to Ni other than oxides and halides in our tests, it told rightly whether a magnet has a net moment or is an antiferromagnet in 82 of 96, made strong magnets' net moments 14% too large on average, and gave moments to 13 of 22 that have no magnetic order. Its competing phases and elements may have used any of our builds. Put on one zero, their energies agreed within 0.13 meV per atom in nine of ten, but about one magnetic run in fifty ended in another state."}, "notes": ["The moments are spins alone, and a site's is that within a sphere whose radius is about 0.4 of its atom's shortest bond.", "A label such as Ni1 counts that element's sites, in the structure's order.", "The polarisation is averaged over about 0.1 eV.", "Moments that are too large can reverse the polarisation's sign, as they do in iron.", "r²SCAN puts the magnetic metals Cr, Fe and Co too low in energy beside many of their compounds, so one that has been made can seem unstable, most of all where that element is among its competing phases.", "In our tests r²SCAN made most magnetic metals' net moments too large, a few by over half. A weak moment can be several times too large, and even a large one may not be real."], "caution": "Some of these results are doubtful; see the notes after them.", "structure": {"cell": {"a": 3.529, "c": 7.024}, "sites": [["Cr", "1a", 0, 0, 0], ["Ni", "1c", 0.5, 0.5, 0], ["Ni", "1d", 0.5, 0.5, 0.5], ["Ni", "4i", 0, 0.5, 0.2479], ["Zn", "1b", 0, 0, 0.5]], "relaxed_in": "r²SCAN", "starting_structure": "a calculated one from the Alexandria database"}, "values": {"magnetic_order": "ferrimagnetic", "kind_of_order_is_decided_in_this_method": true, "net_moment_μB_per_formula_unit": 0.57, "magnetisation_T": 0.076, "site_moments_μB": {"Cr": 2.33, "Ni1": -0.16, "Ni2": -0.52, "Ni3": -0.35}, "spin_polarisation_at_fermi_level_percent": 87, "list_of_orders": [{"order": "parallel spins on Cr with Ni2 and Ni3 opposed", "energy_meV_per_magnetic_atom": 0}, {"order": "spins opposed in none of the Cr–Cr pairs at 3.53 Å and all at 7.02 Å", "energy_meV_per_magnetic_atom": 9.3}, {"order": "spins opposed in none of the Cr–Cr pairs at 3.53 Å and half at 7.02 Å", "energy_meV_per_magnetic_atom": 12.2}, {"order": "spins opposed in all of the Cr–Cr pairs at 3.53 Å and none at 7.02 Å", "energy_meV_per_magnetic_atom": 39}]}, "ground_state": {"method": "r²SCAN", "program": "dft", "energy_above_hull_meV_per_atom": 2}, "notes_on_the_results": {"notes": ["By their coarse meshes of k-points, the list's energies can be several meV off.", "Spins are parallel out to 3.53 Å, and opposed in all of the Cr–Ni2 pairs at 4.31 Å and in none of the Cr–Cr pairs at 4.99 Å. That leaves out the Ni atoms with smaller moments.", "This is the lowest state found from nine collinear starts. The list's distances and energies, per magnetic atom, are from rougher runs with fewer k-points, on the structure relaxed from parallel spins. With the full k-points, and relaxed only where that promised a gain, the best other state whose large spins aren't parallel lies 12.2 meV per magnetic atom higher. The list leaves out further states, from +42 up. The atoms that count as magnetic here are all of the Cr and 1/6 of the Ni."]}}